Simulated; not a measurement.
{"formula": "LiSrMgSn2", "space_group": "I-4m2", "property": "Bader charges", "method": {"name": "r²SCAN, with Bader's analysis of the density", "program": "our DFT code", "known_error": "In our tests on over 100 crystals, our DFT code's and VASP's mean charges of an element differed by 0.01 e in the median, and by about 0.3 e at most, in perchlorates, where our DFT code's match a calculation with all the electrons."}, "notes": ["A Bader charge is not an oxidation state: in a salt it's usually smaller, and in an alloy it also counts how the atoms share the space.", "Our own script averages the atoms' charges, and gives any maximum of the density on a bond between two like atoms of a non-metal or metalloid to those atoms.", "Electrons between the atoms, as in an electride, count as an atom's unless the density has a maximum there.", "The values leave out spin–orbit coupling."], "structure": {"cell": {"a": 4.669, "c": 12.394}, "sites": [["Li", "2a", 0, 0, 0], ["Sr", "2c", 0, 0.5, 0.25], ["Mg", "2b", 0, 0, 0.5], ["Sn", "4f", 0, 0.5, 0.6363]], "relaxed_in": "r²SCAN", "starting_structure": "a calculated one from the Alexandria database"}, "values": {"mean_charges_e": {"Li": 0.85, "Sr": 1.4, "Mg": 1.43, "Sn": -1.84}, "mean_basin_volumes_Å3": {"Li": 4.0, "Sr": 21.9, "Mg": 8.8, "Sn": 50.2}}, "ground_state": {"method": "r²SCAN", "program": "our DFT code", "energy_above_hull_meV_per_atom": 0, "magnetic_order": "none"}, "run_times": {"this_property": ["Our DFT code, r²SCAN single point with Bader charges (5 atoms, 800 k-points): 21 s on 4 vCPUs (Intel Xeon)."]}}